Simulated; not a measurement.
{"formula": "NaSr3Be3(BO3)3F4", "space_group": "R3m", "property": "Seebeck coefficient against doping and temperature", "of": {"carriers": "holes"}, "method": {"name": "Boltzmann equation at a constant relaxation time, on HSE06's bands with spin–orbit coupling, as our own script fitted them to its levels and r²SCAN's", "program": "The DFT code and BoltzTraP2 26.3.1", "known_error": "In our only tests with gaps over 1 eV in r²SCAN, on three oxides and TiCoSb, whose gaps reach 2.2 eV, it fell short of all 14 measured coefficients, typically by a third."}, "notes": ["BoltzTraP2 interpolated the bands from 55 k-points that symmetry leaves distinct, and misses further points near the edges by about 1 meV.", "Each mass is that of one parabolic band with as many holes and the same conductivity or Seebeck coefficient.", "The values without an axis are for grains of all orientations side by side.", "While one sign of carrier conducts, the coefficient depends on how the relaxation time changes with energy, and not on its length. The second set of values has scattering in proportion to the density of states, which in doped crystals missed measurements by more, nearly always falling short, and sometimes had the wrong sign.", "The highest power factor is sought among the dopings of 10¹⁷ to 10²¹ per cm³ that give the coefficient the carriers' own sign, and leave the Fermi level within 0.5 eV of the gap.", "Doping only moves the Fermi level in the static crystal's bands, which is crude at 10²¹ per cm³. Phonon drag and polarons are left out, and whether the crystal can be so doped or so heated isn't calculated.", "The remaining notes are on the crystal's structure and ground state.", "The gap in r²SCAN is typically 20 to 30% too narrow, by our tests."], "values": {"net_doping_per_cm3": [1e+18, 1e+19, 1e+20, 1e+21], "seebeck_coefficient_microvolt_per_K": {"300 K": [629, 432, 242, 81], "600 K": [709, 511, 314, 121], "900 K": [744, 546, 348, 150]}, "seebeck_coefficient_with_scattering_by_density_of_states_microvolt_per_K": {"300 K": [545, 349, 170, 37], "600 K": [648, 450, 254, 72], "900 K": [696, 497, 300, 105]}, "seebeck_coefficient_by_axis_microvolt_per_K": {"a": {"300 K": [631, 434, 244, 81], "600 K": [709, 511, 314, 120], "900 K": [745, 546, 348, 150]}, "c": {"300 K": [625, 428, 239, 82], "600 K": [708, 510, 313, 122], "900 K": [743, 545, 346, 148]}}, "conductivity_over_relaxation_time_1e18_per_ohm_m_s": {"300 K": [0.013, 0.13, 1.3, 11], "600 K": [0.0099, 0.099, 0.97, 7.9], "900 K": [0.007, 0.07, 0.68, 5.7]}, "conductivity_over_relaxation_time_by_axis_1e18_per_ohm_m_s": {"a": {"300 K": [0.014, 0.14, 1.4, 12], "600 K": [0.011, 0.11, 1.0, 8.5], "900 K": [0.0075, 0.075, 0.74, 6.1]}, "c": {"300 K": [0.011, 0.11, 1.1, 9.1], "600 K": [0.0084, 0.084, 0.82, 6.7], "900 K": [0.0059, 0.059, 0.58, 4.8]}}, "fermi_level_below_the_valence_band_top_eV": {"300 K": [-0.12, -0.06, 0.01, 0.11], "600 K": [-0.31, -0.19, -0.07, 0.08], "900 K": [-0.52, -0.34, -0.16, 0.04]}, "conductivity_mass_in_electron_masses": {"300 K": [2.1, 2.1, 2.2, 2.6], "600 K": [2.8, 2.9, 2.9, 3.6], "900 K": [4.0, 4.0, 4.1, 5.0]}, "seebeck_mass_in_electron_masses": {"300 K": [2.9, 2.9, 3.0, 2.8], "600 K": [2.7, 2.7, 2.6, 2.3], "900 K": [2.3, 2.3, 2.3, 2.0]}, "highest_power_factor_over_relaxation_time_1e10_W_per_m_K2_s": {"300 K": 9.6, "600 K": 14, "900 K": 14}, "doping_at_that_power_factor_per_cm3": {"300 K": 4e+20, "600 K": 5e+20, "900 K": 6e+20}, "seebeck_coefficient_at_that_power_factor_microvolt_per_K": {"300 K": 146, "600 K": 184, "900 K": 196}, "gap_of_these_bands_eV": 6.77}, "structure": {"cell": {"a": 10.506, "c": 8.373}, "sites": [["Na", "3a", 0, 0, 0.0003], ["Sr", "9b", 0.1308, 0.8692, 0.6671], ["Be", "9b", 0.242, 0.758, 0.9687], ["B", "9b", 0.1556, 0.8444, 0.1921], ["O", "9b", 0.2297, 0.7703, 0.1554], ["O", "18c", 0.0059, 0.2413, 0.2095], ["F", "3a", 0, 0, 0.2788], ["F", "9b", 0.2397, 0.7603, 0.4977]], "relaxed_in": "r²SCAN", "starting_structure": "a measured one from the Crystallography Open Database"}, "ground_state": {"method": "r²SCAN", "program": "dft", "energy_above_hull_meV_per_atom": 44, "magnetic_order": "none"}, "notes_on_the_results": {"notes": ["The bands are r²SCAN's, corrected by a fit to HSE06's own levels at 36 k-points. Near the edges the fit misses a point that is left out of it by about 2 meV, on average.", "The bands have a gap of 6.77 eV, against a gap of 5.61 eV in r²SCAN with spin–orbit coupling.", "Within 0.3 eV of their top, the valence bands have maxima at the zone-boundary point k = (0, 1, 0.5) (one valley) and at Γ (one valley, 0.03 eV lower). Here k is in the reciprocal axes of the conventional cell. Valleys with a barrier of under 15 meV between them count as one."]}, "run_times": {"this_property": ["r²SCAN+SOC single point with band energies, 4 runs (23 atoms, 54 k-points): from 15 s (bands at 26 k-points) to 2.5 min (bands at 58 k-points) on 16 vCPUs, summing to 3.5 min.", "Gaussian-process model of a hybrid's correction to the bands, 3 runs: 1 to 2 s each on 4 vCPUs (AMD EPYC), summing to 4 s.", "HSE06+SOC single point with band energies, 3 runs (23 atoms, 3×3×3 k-mesh, light settings): from 3.7 min (bands at 9 k-points) to 5.5 min (bands at 12 k-points) on 32 vCPUs (Intel Xeon), summing to 15 min.", "BoltzTraP2, band interpolation and Boltzmann transport (23 atoms, 18 bands, 55 irreducible k-points): 7 s on 4 vCPUs (AMD EPYC).", "BoltzTraP2, band interpolation and search for valleys (23 atoms, 18 bands, 55 irreducible k-points): 3 s on 4 vCPUs (AMD EPYC).", "Together these used 8.7 vCPU-hours."]}}